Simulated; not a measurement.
{"material": "amorphous P₀.₇Ga₀.₃O₂.₂ on GaN", "family": "amorphous insulators on GaN and silicon carbide", "design": {"channel": "GaN", "host": "P", "guest": "Ga", "share": 0.3, "nitrogen": 0}, "what": "one cell of amorphous P₀.₇Ga₀.₃O₂.₂", "formula": "Ga11O79P25", "method": "Quenched from the melt with the learned potential PET-MAD, which also gave the vibrations, and relaxed with its cell in r²SCAN (our DFT code). The gap with vibrations is from one snapshot, so its difference from the gap at rest is noisy. A gap is at Γ. It passes over one filled level for every 20 anions, and up to as many empty ones that are spread over fewer than ten atoms. The optical permittivity is from r²SCAN in VASP.", "check_against_measurements": {"summary": "Barriers for holes were compared with 18 photoemission values from three groups, mostly of simple oxides on GaN. A change of insulator within one group's values was 0.63 eV off, against 1.03 eV for predicting no change, but among the metal oxides alone it was hardly better than predicting no change. Barriers for electrons failed the same check (1.6 eV off, no better than no change), and oxynitrides, the interface's own dipole and the other properties are unchecked.", "properties": {"barrier for holes": {"bar": "missed, with an error in a change of 0.63 eV, where 0.5 was allowed and predicting no change gives 1.03", "least_change_taken_as_resolved": "0.65 eV"}}, "failed": {"barrier for electrons": "an error in a change of 1.63 eV, against a bar of 0.50 and 1.60 for predicting no change"}}, "known_limit": "Against 12 measured cases on GaN and SiC, ten of this method's conduction edges were within about 0.8 eV, as often high as low. MgO's was about 3 eV too low, and that of an oxide of Al and Ti 1.5 eV too high. So a change in the barrier for electrons between insulators was no better than predicting none.", "caveats": ["By our own rule, a cell is partly crystallised if its cations' strongest Bragg peak is over half a perfect crystal's. Glassy ones have 0.15 to 0.4 of it, and some lie between.", "The hybrid's gaps of these glasses can miss those of real films by about 2 eV either way. Silica's is 9.9 eV against a measured 8.9 (Afanas'ev and Stesmans, 2000), and MgO's barriers on GaN are 2.3 eV for holes and 0.1 for electrons, against a measured 1.2 and 2.8 (Supardan and colleagues, 2019)."], "quench_ps": 15.0, "partly_crystallised": false, "density_g_cm3": 2.74, "optical_permittivity_zz": 2.283, "gap_ev": {"r2scan": 4.777, "hse06": 5.998, "dielectric_dependent_pbe0": 8.799, "dielectric_dependent_pbe0_with_vibrations": 8.178}, "cations": {"Ga": {"anions_around": 4.636, "median_bond_angstrom": 1.869}, "P": {"anions_around": 4.0, "median_bond_angstrom": 1.538}}, "largest_force_left_ev_angstrom": 0.038, "structure_from_learned_potential": {"lattice_angstrom": [[11.991, 0.0, 0.0], [0.0, 11.991, 0.0], [0.0, 0.0, 11.991]], "sites_fractional": [["Ga", 0.7968, 0.1648, 0.3163], ["O", 0.3332, 0.9753, 0.3331], ["O", 0.8293, 0.6902, 0.1058], ["O", 0.9784, 0.0149, 0.5788], ["O", 0.2729, 0.3105, 0.2896], ["O", 0.533, 0.7883, 0.4332], ["Ga", 0.2979, 0.5467, 0.4732], ["Ga", 0.5413, 0.4277, 0.5114], ["O", 0.5578, 0.2842, 0.4653], ["P", 0.625, 0.3622, 0.2121], ["O", 0.3562, 0.4424, 0.748], ["O", 0.1011, 0.151, 0.6884], ["P", 0.3855, 0.317, 0.7758], ["O", 0.3095, 0.6144, 0.9429], ["O", 0.5294, 0.9763, 0.2537], ["O", 0.4467, 0.156, 0.2904], ["O", 0.0299, 0.7368, 0.0815], ["O", 0.4291, 0.2662, 0.6632], ["O", 0.3395, 0.196, 0.4908], ["O", 0.3719, 0.0293, 0.1331], ["P", 0.6597, 0.566, 0.3355], ["Ga", 0.6131, 0.1484, 0.4979], ["O", 0.8829, 0.1682, 0.6889], ["O", 0.4678, 0.6173, 0.7923], ["Ga", 0.5037, 0.3083, 0.0017], ["P", 0.3651, 0.74, 0.1441], ["O", 0.2124, 0.5014, 0.086], ["O", 0.538, 0.4848, 0.6519], ["O", 0.9727, 0.6312, 0.5266], ["O", 0.4876, 0.3155, 0.8506], ["O", 0.9276, 0.0781, 0.2953], ["O", 0.1057, 0.1477, 0.9086], ["O", 0.0472, 0.9417, 0.3971], ["O", 0.115, 0.8455, 0.5734], ["P", 0.3296, 0.5356, 0.0377], ["P", 0.6217, 0.8817, 0.8005], ["O", 0.6828, 0.4827, 0.2376], ["O", 0.1009, 0.3364, 0.4023], ["O", 0.1645, 0.9596, 0.7837], ["P", 0.9848, 0.3172, 0.4592], ["P", 0.0373, 0.5336, 0.5848], ["O", 0.8894, 0.3057, 0.381], ["P", 0.4093, 0.0388, 0.2638], ["O", 0.7769, 0.0366, 0.9584], ["O", 0.6716, 0.8496, 0.1897], ["O", 0.405, 0.4399, 0.0206], ["P", 0.3906, 0.1524, 0.5974], ["Ga", 0.132, 0.8477, 0.1084], ["O", 0.6194, 0.1793, 0.9736], ["O", 0.2069, 0.1398, 0.0913], ["Ga", 0.7901, 0.7666, 0.2328], ["P", 0.1952, 0.8593, 0.8515], ["P", 0.8402, 0.9322, 0.9008], ["P", 0.0238, 0.9063, 0.523], ["O", 0.3975, 0.4289, 0.4552], ["P", 0.6374, 0.9708, 0.1838], ["O", 0.5403, 0.6123, 0.3118], ["O", 0.208, 0.5063, 0.3414], ["P", 0.6469, 0.0612, 0.9595], ["P", 0.4664, 0.7171, 0.362], ["P", 0.9169, 0.7339, 0.0254], ["O", 0.1854, 0.8914, 0.9767], ["P", 0.8774, 0.7222, 0.5734], ["O", 0.3147, 0.8256, 0.8226], ["O", 0.3284, 0.0733, 0.9291], ["O", 0.0, 0.1876, 0.092], ["O", 0.0942, 0.3907, 0.2078], ["O", 0.0068, 0.2094, 0.5221], ["O", 0.1218, 0.7555, 0.8314], ["O", 0.5979, 0.9864, 0.0568], ["O", 0.4142, 0.7856, 0.0391], ["O", 0.6163, 0.3664, 0.085], ["O", 0.7661, 0.6843, 0.5478], ["O", 0.9088, 0.7476, 0.6937], ["O", 0.1561, 0.5287, 0.5499], ["O", 0.4427, 0.7736, 0.2418], ["P", 0.1007, 0.1919, 0.0245], ["O", 0.7392, 0.1066, 0.4428], ["O", 0.3613, 0.5973, 0.6112], ["O", 0.502, 0.0892, 0.5789], ["O", 0.0059, 0.4824, 0.0383], ["O", 0.3197, 0.0867, 0.6757], ["O", 0.7419, 0.8565, 0.8604], ["O", 0.3744, 0.6071, 0.1412], ["O", 0.7068, 0.2751, 0.2517], ["O", 0.2467, 0.7707, 0.1741], ["O", 0.2808, 0.2628, 0.8143], ["O", 0.6281, 0.8881, 0.6803], ["O", 0.3969, 0.2216, 0.0657], ["O", 0.5473, 0.8071, 0.8673], ["O", 0.1474, 0.3215, 0.0162], ["O", 0.9132, 0.8319, 0.5065], ["O", 0.064, 0.9546, 0.1933], ["Ga", 0.4123, 0.7308, 0.8854], ["P", 0.1042, 0.4261, 0.0793], ["O", 0.0206, 0.5438, 0.7105], ["O", 0.913, 0.6728, 0.9155], ["O", 0.8939, 0.8668, 0.2778], ["O", 0.3553, 0.6672, 0.3939], ["P", 0.9883, 0.1363, 0.6384], ["O", 0.5114, 0.3654, 0.2657], ["P", 0.3284, 0.1175, 0.0449], ["Ga", 0.2121, 0.109, 0.7952], ["P", 0.9772, 0.9629, 0.2863], ["Ga", 0.4109, 0.287, 0.3738], ["O", 0.7228, 0.0563, 0.2097], ["O", 0.9737, 0.4207, 0.5433], ["O", 0.5997, 0.0092, 0.8514], ["O", 0.8835, 0.8646, 0.0073], ["Ga", 0.002, 0.6787, 0.7897], ["O", 0.7483, 0.6549, 0.3259], ["O", 0.9272, 0.9617, 0.8234], ["P", 0.1785, 0.3895, 0.309], ["P", 0.4334, 0.5425, 0.6984], ["O", 0.6585, 0.5048, 0.4452]]}, "structure_after_r2scan": {"lattice_angstrom": [[11.613, -0.084, -0.008], [-0.084, 11.942, -0.38], [-0.008, -0.38, 12.272]], "sites_fractional": [["Ga", 0.7938, 0.1648, 0.3091], ["O", 0.313, 0.9865, 0.3146], ["O", 0.821, 0.6808, 0.0974], ["O", 0.9651, 0.0127, 0.5642], ["O", 0.2776, 0.3091, 0.2949], ["O", 0.5465, 0.8019, 0.4321], ["Ga", 0.307, 0.5481, 0.4877], ["Ga", 0.5568, 0.4332, 0.5162], ["O", 0.5702, 0.2877, 0.4662], ["P", 0.6287, 0.3636, 0.2125], ["O", 0.3642, 0.4389, 0.7486], ["O", 0.0947, 0.139, 0.6852], ["P", 0.3915, 0.3149, 0.7759], ["O", 0.3084, 0.6169, 0.9541], ["O", 0.5163, 0.9704, 0.2404], ["O", 0.4523, 0.1563, 0.2913], ["O", 0.0174, 0.7529, 0.0602], ["O", 0.4411, 0.2602, 0.6665], ["O", 0.3417, 0.2009, 0.4919], ["O", 0.3649, 0.0388, 0.1253], ["P", 0.6652, 0.5724, 0.3391], ["Ga", 0.6174, 0.1491, 0.4921], ["O", 0.8723, 0.17, 0.6751], ["O", 0.4793, 0.6108, 0.8092], ["Ga", 0.4997, 0.3088, 0.0031], ["P", 0.3623, 0.7376, 0.1558], ["O", 0.1974, 0.5075, 0.084], ["O", 0.5535, 0.4846, 0.6588], ["O", 0.9874, 0.6253, 0.5267], ["O", 0.4921, 0.3154, 0.8547], ["O", 0.9316, 0.0854, 0.2901], ["O", 0.1017, 0.1496, 0.8978], ["O", 0.0495, 0.948, 0.3855], ["O", 0.1372, 0.8733, 0.5545], ["P", 0.3215, 0.5358, 0.0416], ["P", 0.6089, 0.8665, 0.8045], ["O", 0.6915, 0.4847, 0.243], ["O", 0.0997, 0.3344, 0.402], ["O", 0.1836, 0.9524, 0.7845], ["P", 0.9845, 0.3127, 0.4624], ["P", 0.0423, 0.5298, 0.5908], ["O", 0.8827, 0.3009, 0.3898], ["P", 0.4004, 0.0438, 0.2538], ["O", 0.7686, 0.0362, 0.9509], ["O", 0.6628, 0.8422, 0.1813], ["O", 0.3943, 0.4375, 0.0186], ["P", 0.392, 0.1514, 0.5915], ["Ga", 0.1332, 0.8525, 0.0994], ["O", 0.6047, 0.172, 0.9785], ["O", 0.194, 0.1441, 0.0821], ["Ga", 0.7859, 0.764, 0.225], ["P", 0.2112, 0.8604, 0.8574], ["P", 0.836, 0.9296, 0.8989], ["P", 0.0328, 0.9123, 0.5065], ["O", 0.4078, 0.4318, 0.4629], ["P", 0.63, 0.9635, 0.1756], ["O", 0.541, 0.6154, 0.3172], ["O", 0.2112, 0.5066, 0.3541], ["P", 0.6337, 0.0538, 0.9592], ["P", 0.4697, 0.7227, 0.3739], ["P", 0.8983, 0.7328, 0.014], ["O", 0.1938, 0.9025, 0.9785], ["P", 0.8961, 0.7248, 0.5705], ["O", 0.3362, 0.8244, 0.8409], ["O", 0.333, 0.0841, 0.9269], ["O", 0.9796, 0.1779, 0.0735], ["O", 0.0984, 0.3869, 0.2136], ["O", 0.0132, 0.2084, 0.5218], ["O", 0.1362, 0.7531, 0.8351], ["O", 0.5917, 0.9778, 0.0518], ["O", 0.4255, 0.7824, 0.061], ["O", 0.6142, 0.3702, 0.0896], ["O", 0.778, 0.6863, 0.5596], ["O", 0.942, 0.7683, 0.6819], ["O", 0.1662, 0.5169, 0.5629], ["O", 0.4273, 0.772, 0.262], ["P", 0.0867, 0.1904, 0.0138], ["O", 0.7406, 0.1012, 0.4291], ["O", 0.373, 0.5976, 0.6274], ["O", 0.5037, 0.0854, 0.5654], ["O", 0.9816, 0.4796, 0.0709], ["O", 0.3163, 0.0861, 0.6629], ["O", 0.7494, 0.8728, 0.814], ["O", 0.3707, 0.6043, 0.1482], ["O", 0.714, 0.2755, 0.2403], ["O", 0.2369, 0.7676, 0.1691], ["O", 0.2804, 0.2623, 0.8077], ["O", 0.5705, 0.849, 0.693], ["O", 0.389, 0.233, 0.0748], ["O", 0.5734, 0.7951, 0.8966], ["O", 0.1276, 0.3236, 0.0166], ["O", 0.931, 0.8198, 0.4904], ["O", 0.0672, 0.9603, 0.1874], ["Ga", 0.4256, 0.726, 0.907], ["P", 0.0895, 0.426, 0.0915], ["O", 0.0171, 0.5496, 0.7115], ["O", 0.9005, 0.6712, 0.9019], ["O", 0.8904, 0.8728, 0.2663], ["O", 0.3622, 0.6729, 0.4209], ["P", 0.9819, 0.134, 0.6285], ["O", 0.5162, 0.3667, 0.2724], ["P", 0.3224, 0.126, 0.0428], ["Ga", 0.2127, 0.1071, 0.788], ["P", 0.9786, 0.9686, 0.2782], ["Ga", 0.4172, 0.2888, 0.3782], ["O", 0.7179, 0.0514, 0.2039], ["O", 0.9733, 0.4171, 0.5493], ["O", 0.5826, 0.9971, 0.8528], ["O", 0.8363, 0.8521, 0.0003], ["Ga", 0.0035, 0.6901, 0.7891], ["O", 0.7546, 0.6651, 0.3283], ["O", 0.95, 0.9504, 0.857], ["P", 0.1813, 0.3888, 0.3152], ["P", 0.4453, 0.5404, 0.7087], ["O", 0.6665, 0.5172, 0.4459]]}, "run_times": ["r²SCAN and HSE06 on the channel's crystal in our DFT code (4 atoms): 11 s on 16 vCPUs (Intel Xeon).", "melt, quench and vibrations of the glass with PET-MAD, 6 runs (115 atoms): 1,329 to 2,860 s each on 4 vCPUs (AMD EPYC, Intel Xeon).", "r²SCAN relaxation of the glass in our DFT code, 6 runs (115 atoms): 290 to 589 s each on 16 vCPUs (Intel Xeon).", "levels of the glass in our DFT code, once with HSE06 and twice with dielectric-dependent PBE0, 6 runs (115 atoms): 398 to 894 s each on 16 vCPUs (Intel Xeon).", "melt and quench of the insulator on the channel with PET-MAD, 10 runs (292 atoms): 1,514 to 2,509 s each on 16 vCPUs (AMD EPYC).", "r²SCAN relaxation of the stack in our DFT code, 10 runs (382 atoms): 618 to 1,331 s each on 16 vCPUs (Intel Xeon)."]}